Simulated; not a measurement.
{"formula": "CdAs2", "space_group": "P2_1/c", "property": "dielectric response", "method": {"name": "r²SCAN perturbation theory for the field, and r²SCAN+rVV10 finite displacements for the vibrations, at 0 K", "program": "dft", "known_error": "In our tests against measurements, in r²SCAN, electronic permittivities were typically 5% off (81 crystals)."}, "caution": "Some of these results are doubtful; see the notes after them.", "values": {"static_permittivity": null, "electronic_permittivity": null, "ionic_permittivity": null, "refractive_index": null, "principal_refractive_indices": null, "birefringence": null, "reflectance_below_the_gap": null, "electronic_polarisability_Å3_per_formula_unit": null, "static_permittivity_tensor": null, "electronic_permittivity_tensor": null, "born_charges_e": null, "infrared_active_frequencies_cm-1": null, "permittivity_that_each_adds": null, "other_optical_frequencies_cm-1": null, "highest_polar_longitudinal_frequency_cm-1": null}, "structure": {"cell": {"a": 9.915, "b": 7.981, "c": 8.391, "beta": 102.24}, "sites": [["Cd", "4e", 0.0718, 0.2465, 0.3889], ["Cd", "4e", 0.3924, 0.6008, 0.2264], ["As", "4e", 0.0872, 0.7396, 0.9001], ["As", "4e", 0.2359, 0.5162, 0.4412], ["As", "4e", 0.2476, 0.5083, 0.9283], ["As", "4e", 0.3741, 0.567, 0.7145]], "relaxed_in": "r²SCAN+rVV10", "starting_structure": "a guess, made by putting other elements into another crystal's structure, and relaxing or resizing it with learned potentials"}, "ground_state": {"method": "r²SCAN+rVV10", "program": "dft", "energy_above_hull_meV_per_atom": 24, "magnetic_order": "none"}, "notes_on_the_results": {"notes": ["The numbers that follow are only as calculated, and are too unsure to count as results. In r²SCAN+rVV10 the least direct gap is only 0.23 eV, under our limit of 0.3 eV, below which the response to a field may not be converged.", "Electronic permittivity ε∞, with the ions held: 10.02 along b, and from 10.99 to 15.20 in the plane of a and c, with a mean of 12.07. Well below the gap and above the vibrations, the mean gives a refractive index of 3.474, and the birefringence is 0.732. The least direct gap is only 0.23 eV in r²SCAN+rVV10, whose gaps are usually too narrow, so the electronic permittivity and the figures that grow with it may be too large. In our tests r²SCAN's ε∞ was 7% above measurement in GaAs, but 29% in Cu₂O, whose band edge has d states.", "Born charges in e, as means over directions: Cd1 +2.14 (principal values +1.97, +2.14 and +2.32), Cd2 +1.89 (principal values +1.03, +2.03 and +2.62), As1 −1.06 (principal values −1.82, −0.99 and −0.38), As2 −1.01 (principal values −1.61, −1.00 and −0.42), As3 −1.02 (principal values −1.59, −1.03 and −0.46), As4 −0.94 (principal values −1.30, −1.19 and −0.32).", "Static permittivity, with the ions free and the cell held: 12.4 along b, and from 13.5 to 19.3 in the plane of a and c, with a mean of 15.1. Of the 2.99 that the ions add to the mean permittivity, 0.51 comes from the vibration at 39 cm⁻¹ (kinetic energy 51% As and 49% Cd), 0.50 from that at 141 cm⁻¹ (58% As and 42% Cd) and 0.37 from that at 129 cm⁻¹ (63% Cd and 37% As). The polar vibrations' mean frequency, weighted by what each adds and taken over inverse squares, is 68 cm⁻¹.", "Optical vibrations at Γ, without the longitudinal shift, run from 30 to 259 cm⁻¹, and number 69. The lowest optical vibration's kinetic energy is 50% As and 50% Cd, and the highest one's 97% As. With the field that a long polar wave brings, the highest frequency in any direction is 259 cm⁻¹.", "The remaining notes are on the crystal's structure and ground state.", "The crystal lies 24 meV per atom above another structure of this formula, one from the Materials Project in space group I4_122.", "In r²SCAN+rVV10, a gap as narrow as this crystal's is often half the real one, or less."]}, "run_times": {"this_property": ["r²SCAN+rVV10 finite-difference Γ-point phonons with their ground state (24 atoms, 60 k-points): 9.8 min on 16 vCPUs (AMD EPYC).", "r²SCAN DFPT permittivity and Born charges with their ground state (24 atoms, 60 k-points, further k-points of its own for the field's response): 31 min on 16 vCPUs (Intel Xeon).", "Together these used 11 vCPU-hours."]}}